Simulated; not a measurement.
{"formula": "LiRhSe2", "space_group": "P-3m1", "property": "spin–orbit splittings at the band edges", "method": {"name": "r²SCAN with spin–orbit coupling", "program": "dft", "known_error": "In our tests on 11 semiconductors with no atom heavier than tellurium, r²SCAN's split-off energies were typically 5% under the measured ones (in Carrier and Wei, arXiv:cond-mat/0403409), while its gaps are usually too narrow, and its spin splittings have had only one test against measurement (Sakano et al., arXiv:1205.3005)."}, "notes": ["The bands, and so the gap, were made self-consistent with spin–orbit coupling, with no atom moved.", "The crystal has an inversion, which with time reversal keeps every level twofold, so no band's spins are split.", "Coordinates of k are in the reciprocal axes of the conventional cell."], "structure": {"cell": {"a": 3.756, "c": 5.902}, "sites": [["Li", "1a", 0, 0, 0], ["Rh", "1b", 0, 0, 0.5], ["Se", "2d", "1/3", "2/3", 0.284]], "relaxed_in": "r²SCAN", "starting_structure": "a calculated one from the Open Quantum Materials Database"}, "values": {"r²SCAN_gap_without_the_coupling_eV": 0.78, "r²SCAN_gap_with_the_coupling_eV": 0.75, "valence_top_at": "near k = (0.19, 0, 0.22)", "conduction_bottom_at": "near k = (0.29, 0.29, 0)", "valence_spin_splitting_meV": 0, "valence_spin_splitting_coefficient_α_eV_Å": 0, "conduction_spin_splitting_meV": 0, "conduction_spin_splitting_coefficient_α_eV_Å": 0}, "ground_state": {"method": "r²SCAN", "program": "dft", "energy_above_hull_meV_per_atom": 0, "magnetic_order": "none"}, "notes_on_the_results": {"notes": ["Without the coupling, neither edge is a threefold level that lies clear of the other bands, so no split-off energy is given.", "The remaining notes are on the crystal's structure and ground state.", "At its size, the gap in r²SCAN is typically 20 to 40% too narrow, by our tests, and can be under half the real one."]}, "run_times": {"this_property": ["r²SCAN+SOC single point with band energies (4 atoms, 240 k-points, with a search for the band edges over many further k-points): 7 s on 4 vCPUs (Intel Xeon)."]}}